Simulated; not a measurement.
{"formula": "Hf5Sn3Se", "space_group": "P6_3/mcm", "property": "optical response and colour of a metal", "method": {"name": "r²SCAN", "program": "dft", "known_error": "In our tests on 21 metals, its reflectance near 633 nm missed the measured one by 4 percentage points in the median, but by 19 to 28 in copper, TiN and AuAl₂, and in an earlier test by 38 in VN."}, "notes": ["The spectrum is that of independent particles, without local fields or spin–orbit coupling. The free electrons' damping isn't calculated, but taken as 0.1 eV. The transitions between bands are smeared by 0.1 eV, and their lifetimes, which would smooth peaks and dips, are left out.", "A reflectance is a flat surface's at normal incidence, and the colour is that of its mirror reflection in daylight. They and ε are means over polarisations. The film is free-standing and has that mean ε, and the sunlight is AM1.5G. The sphere is far smaller than the wavelength, and a value for a range is a mean over photon energy.", "The lowest plasmon is taken as the first energy at which ε₁ rises through zero with an ε₂ under 2, or under 5 if that zero is sharp. The strongest peak of energy loss can lie far higher. Over 8 eV ε₁ often grazes zero, so the plasmon can be many eV wide, and another zero could have counted. Its energy hasn't been tested against measurement."], "structure": {"cell": {"a": 8.517, "c": 5.98}, "sites": [["Hf", "4d", "1/3", "2/3", 0], ["Hf", "6g", 0.2655, 0, 0.25], ["Sn", "6g", 0.6052, 0, 0.25], ["Se", "2b", 0, 0, 0]], "relaxed_in": "r²SCAN", "starting_structure": "a guess, made by putting other elements into another crystal's structure, and relaxing or resizing it with learned potentials"}, "values": {"unscreened_plasma_energy_of_free_electrons_eV": 2.47, "least_unscreened_plasma_energy_over_polarisations_eV": 2.11, "polarisation_of_plasmon_and_onset": "along c", "lowest_plasmon_eV": 17.73, "interband_onset_eV": null, "reflectance_percent": {"450 nm": 46, "550 nm": 48, "633 nm": 48, "650 nm": 48}, "permittivity_at_633_nm": {"ε1": 6.4, "ε2": 19}, "interband_ε2": {"0.5 eV": 48, "0.75 eV": 50, "1 eV": 35, "1.25 eV": 25, "1.5 eV": 21, "2 eV": 19, "3 eV": 14, "5 eV": 12}, "colour_CIELAB": {"L*": 75, "a*": 0, "b*": 3, "C*": 3}, "sunlight_absorbed_by_an_opaque_piece_percent": 48, "daylight_through_a_10_nm_film_percent": 25, "width_of_hyperbolic_range_eV": 0.0, "absorption_of_a_small_sphere_in_water_um2_per_um3": {"400 to 700 nm": 13, "700 to 1350 nm": 5.4}, "mean_interband_ε2_from_800_to_2500_nm": 36}, "ground_state": {"method": "r²SCAN", "program": "dft", "energy_above_hull_meV_per_atom": 0, "magnetic_order": "none"}, "notes_on_the_results": {"notes": ["The free electrons' plasma energy is 2.47 eV (2.1 across c and 3.1 along c). The plasmon is given for light polarised along c, where the crystal conducts best. That polarisation's ε₁ first rises through zero at 0.37 eV, but with an ε₂ of 47 that is too damped to count as a plasmon. The lowest zero that is sharp, or has little loss, is the plasmon at 17.73 eV.", "Up to 8 eV, the mean ε₂ of the transitions between bands has a local peak of 52 at 0.6 eV. For light polarised along c, the ε₂ of the transitions between bands is already over 1 at 0.3 eV, the lowest energy that is looked at, so no onset is given. A clear window, in which it stays under 1 just above the plasmon, is looked for only where the plasmon lies under 5 eV.", "At 633 nm, depending on the polarisation, it reflects 47% across c and 51% along c, a contrast of 4 points.", "The absorption of a small sphere of it in water has no strong, clear peak between 0.5 and 5 eV, but rises to 44 μm² per μm³ by 5 eV. The sphere's plasmon needs ε₁ near −3.5 and a small ε₂.", "From 4.28 eV to 4.78 eV, ε₁ is negative for one polarisation and positive for another, and that is the widest of several such stretches. But to count as hyperbolic it has to be larger in size than ε₂ in both, and no such range is 0.05 eV wide. Within that stretch it comes nearest at 4.50 eV, where ε is 1.9 + 14i across c and −2.0 + 15i along c."]}, "run_times": {"this_property": ["r²SCAN single point with independent-particle optics (18 atoms, 200 k-points, 346 bands, k·p interpolation between the k-points): 8.5 min on 4 vCPUs (Intel Xeon)."]}}